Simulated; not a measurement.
{"formula": "La4N2Se3", "space_group": "C2/c", "property": "Bader charges", "method": {"name": "r²SCAN+rVV10, with Bader's analysis of the density", "program": "our DFT code", "known_error": "In our tests on over 100 crystals, our DFT code's and VASP's mean charges of an element differed by 0.01 e in the median, and by about 0.3 e at most, in perchlorates, where our DFT code's match a calculation with all the electrons."}, "notes": ["A Bader charge is not an oxidation state: in a salt it's usually smaller, and in an alloy it also counts how the atoms share the space.", "Our own script averages the atoms' charges, and gives any maximum of the density on a bond between two like atoms of a non-metal or metalloid to those atoms.", "The remaining notes are on the crystal's structure and ground state.", "The gap in r²SCAN+rVV10 is typically 20 to 30% too narrow, by our tests."], "structure": {"cell": {"a": 13.347, "b": 10.342, "c": 6.57, "beta": 89.96}, "sites": [["La", "8f", 0.1255, 0.1816, 0.0295], ["La", "8f", 0.1647, 0.422, 0.5741], ["N", "8f", 0.2058, 0.3745, 0.9164], ["Se", "4e", 0, 0.4031, 0.25], ["Se", "8f", 0.1162, 0.1308, 0.5356]], "relaxed_in": "r²SCAN+rVV10", "starting_structure": "a calculated one from the Materials Project"}, "values": {"mean_charges_e": {"La": 1.84, "N": -1.7, "Se": -1.32}, "mean_basin_volumes_Å3": {"La": 21.9, "N": 17.1, "Se": 34.9}}, "ground_state": {"method": "r²SCAN+rVV10", "program": "our DFT code", "energy_above_hull_meV_per_atom": 0, "magnetic_order": "none"}, "run_times": {"this_property": ["Our DFT code, r²SCAN+rVV10 single point with Bader charges (18 atoms, 90 k-points): 21 s on 16 vCPUs (AMD EPYC)."]}}